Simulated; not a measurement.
{"film": "hydrogenated amorphous silicon carbide (SiC:H) with 42% H", "gas": "NH₃", "method": "Plane-wave PAW DFT in VASP 6.6.1, at Γ, in fixed periodic cells with one neutral molecule or atom of the gas. The learned potential PET-MAD-S 1.6, with D3, proposed the sites and paths, and chose the optimiser's steps. Any structure here was then relaxed on r²SCAN+rVV10's own forces, with a cutoff of 400 eV and VASP's standard PAW datasets for most non-metals. Those settings also gave the vibrations, and leave multiple bonds such as N₂'s about 1% too long. Energies are single points at those structures, with more accurate datasets and a cutoff of 600 eV, in r²SCAN+rVV10, rev-vdW-DF2, PBE0-D3(BJ) and r²SCAN. The last lacks long-range dispersion, and any of them may prefer another site or path than the first's. Spin is assumed to be absent. Energies have no zero-point or thermal term, unless they say so.", "cells": "The film is modelled by 5 periodic cells, with no surface, which were chosen from 12 for a low energy and a wide gap. Each was built from chosen groups, with no dangling bond, by Wooten, Winer and Weaire's bond switching on our own rough springs, at a chosen 1.95 g/cm³, so its chemistry is assumed, and a deposited film has more defects. The learned potential PET-MAD-S 1.6 then relaxed each, with or without a brief anneal, and kept whichever of 70 or more local disturbances lowered it, and r²SCAN+rVV10 relaxed it to zero stress. This case tried 5 of them, with their atoms relaxed again in VASP.", "check_against_measurements": "This case has no verdict of its own. r²SCAN+rVV10's medians, with zero-point energy, were compared with measurements by marks that were set beforehand. Plain, melt-quenched amorphous SiO₂ passes, against silica glass. For He, Ne, H₂, O₂, Ar and N₂ the barriers to diffusion are off by 0.11 eV (14%) on average, and the permeabilities, at 200 to 1,000 °C, by a factor of 5. With Kr too, the permeabilities' activation energies are off by 0.16 eV (19%). Ar's barriers are too high, and O₂'s and N₂'s too low. SiO₂ of ordinary density that was built by bond switching is too open: its permeabilities are about 30 times too high, and their activation energies just miss their mark of 25%. A looser set of four barriers to diffusion, whose real films may differ from these cells, is off by 44%, and misses its mark of 35%. He's in amorphous ZrSiO₄ is within 1%, and water's is too low by under 10% in SiO₂ and by about a quarter in porous SiCOH, but H₂'s in hydrogenated carbon is six times too high. Against membranes that probably have pores or defects, with no mark, the activation energies of He and H₂ in SiC:H are six to eight times too high, and in the most methylated SiCOH, He's is about 20% too high and CO₂'s a third of the measured one. So a deposited film may pass a gas far more easily than these cells do.", "known_errors": "These are of the barrier to permeation in r²SCAN+rVV10, with percentages of the values' mean size. A case's cells scatter by 0.42 eV (37%) on average, as a standard deviation, so a median of five is itself rough. In cells of 22 films, nearly all of light elements, eight k-points or single points in a second code (our DFT code) each moved it by under 0.01 eV (under 1%) on average. Relaxing at the final settings moved it by 0.02 eV (1%), mostly through one cell that fell by a fifth. In the learned potential, eight copies of the cell with one molecule lowered it by 0.04 eV (3%) on average, and by up to 0.12 eV, in the 20 that converged. A harder search from another seed gave the same value, to 0.03 eV, in 24 of 28 cells, a lower one in two, a higher one in one, and no path in one. ", "film_alone": {"atoms_in_a_cell": {"Si": 40, "C": 44, "H": 60}, "density_g_per_cm3": 1.96, "median_gap_at_Γ_eV": {"r²SCAN+rVV10": 3.07, "rev-vdW-DF2": 2.79, "PBE0-D3(BJ)": 4.47, "r²SCAN": 3.1}}, "definitions": "A cell's path is the lowest that was found on which the gas can go on without end, in any one direction, through the periodic film. A window is a narrow place between two voids, and a top is a maximum of the energy along a path. The barrier to permeation is the highest top's energy minus the free gas's, and is negative where the whole path lies below that. The barrier to diffusion is that top's energy minus the cell's lowest site's, for a gas that has come to equilibrium among the sites. The gas has to stay whole, with no new covalent bond, though it may bind to a metal's ion, and H₂O, NH₃, HF and H₂ to any cation. Nothing here includes pinholes, cracks, grain boundaries, pores wider than a cell or transport after a reaction, any of which can carry far more in a real film. The potential searched the windows, dropping any hop in which the gas reacts, and it alone shows that a path joins up. DFT converged those of its tops that could be the highest, and their rivals, and then relaxed to both sides of the highest. A ring is a loop of the film's bonds at that top. The gas is followed in straight lines from the top to the minima on both sides, and may cross the smallest ring well before or after the top, which counts only if that ring is still whole. A larger ring is also named if one was found around the gas at the top. A top's lowest vibration is taken for the one along the path, and is left out. The gas's vibrations are harmonic, with the film held. One whose force constant is negative or under 0.05 eV/Å² is listed as soft, and is raised to that wherever it's used. The film's strain energy is that of its atoms as they stand, with the gas taken away, minus the relaxed film's. Two of the film's atoms count as bonded up to 0.33 Å beyond their covalent radii's sum, but not a metal to a metal, Si or Ge, nor two cations that only share an edge. A bond is listed as broken or made only if their distance also changes by more than 0.5 Å.", "cells_with_a_value": 5, "doubts": ["Some of these results are doubtful; see the notes after them."], "median_barrier_to_permeation_eV": {"r²SCAN+rVV10": 1.23, "rev-vdW-DF2": 1.32, "PBE0-D3(BJ)": 1.12, "r²SCAN": 1.49}, "methods_with_dispersion_agree_on_that": {"on_the_sign": true, "spread_eV": 0.2, "as_a_percent_of_r²SCAN+rVV10's": 16}, "median_barrier_to_diffusion_eV": {"r²SCAN+rVV10": 1.74, "rev-vdW-DF2": 1.82, "PBE0-D3(BJ)": 1.6, "r²SCAN": 1.76}, "r²SCAN+rVV10's_medians_with_the_gas's_zero-point_energy_eV": {"permeation": 1.38, "diffusion": 1.85}, "rough_permeability": {"about": "By transition-state theory at each cell's highest top alone: (kT/h) × (q_top/q_gas) × exp(−E/kT) × L²/(3V) ÷ RT. E is the barrier to permeation with no zero-point energy, L the path's repeat and V the cell's volume. q_top is the partition function of the gas's vibrations there, less the lowest, and q_gas the free ideal gas's in a unit volume, both from the bottoms of their wells. Every method takes r²SCAN+rVV10's vibrations. For a dilute gas, the flux through a film is this times the difference in pressure, divided by the thickness. It leaves out other paths and tops, tunnelling, the film's own motion and any change in the film on heating. It's therefore uncertain by a power of ten at best, and by many where the barrier is high, the film is cold or the cells differ.", "median_log10_of_mol_per_m_s_Pa": {"25 °C": {"r²SCAN+rVV10": -38.9, "rev-vdW-DF2": -40.4, "PBE0-D3(BJ)": -37.0, "r²SCAN": -43.3}, "200 °C": {"r²SCAN+rVV10": -30.5, "rev-vdW-DF2": -31.4, "PBE0-D3(BJ)": -29.3, "r²SCAN": -33.2}, "400 °C": {"r²SCAN+rVV10": -26.2, "rev-vdW-DF2": -26.8, "PBE0-D3(BJ)": -25.3, "r²SCAN": -28.1}}, "r²SCAN+rVV10's_in_each_cell": {"25 °C": [-46.1, -48.0, -30.6, -38.9, -31.9], "200 °C": [-34.9, -36.0, -25.0, -30.5, -25.8], "400 °C": [-29.2, -30.0, -22.1, -26.2, -22.7]}}, "by_cell": {"cell 1": {"search": "The potential tried 72 windows and relaxed 89 hops among 63 sites, in 62,343 force calls. The path repeats after 10.9 Å. DFT was run at 2 of its 11 tops, and at 4 of rival paths.", "highest_top": {"energy_above_the_free_gas_eV": {"r²SCAN+rVV10": 1.69, "rev-vdW-DF2": 1.74, "PBE0-D3(BJ)": 1.59, "r²SCAN": 1.95}, "r²SCAN+rVV10": {"it_is": "a converged saddle", "zero-point_energy_above_the_free_gas's_eV": 0.12, "gas's_wavenumbers_per_cm": [270, 300, 340, 530, 570, 1160, 1600, 1620, 3450, 3550, 3580], "gas's_bonds_Å": [1.013, 1.019, 1.019], "nearest_contacts_Å": "H···H 1.51, H···H 1.74, H···H 1.85, N···H 2.13, H···H 2.18, N···Si 2.25", "gas's_Bader_charge": 0.01, "from_its_centre_to_the_untouched_film's_nearest_atom_Å": 1.17, "film's_largest_move_Å": "H 1.20", "film's_strain_energy_eV": 1.49, "film's_bonds_changed": "none", "gas's_atoms_from_its_centre_Å": "N 0.02 -0.02 0.06; H 0.12 0.99 -0.04; H 0.56 -0.46 -0.68; H -0.96 -0.23 -0.12", "film's_atoms_within_4_Å_of_that_centre": "H 2.10 0.32 -0.03; H -0.79 0.67 1.90; Si -0.02 -0.54 2.26; H 0.66 -1.14 -2.02; H -0.18 1.26 -2.31; H -2.56 -0.92 -0.03; H -1.86 0.22 -2.05; C 2.51 1.07 -0.71; H 0.56 2.08 1.92; C -0.19 -2.33 1.76; H 2.42 -0.43 2.06; C 0.19 -1.40 -2.96; C 1.73 -0.17 2.88; Si -1.25 -3.08 0.48; C -2.72 -2.00 0.05; H -2.91 0.50 1.89; Si -1.54 -0.67 -3.19; C -0.19 2.17 -2.92; Si 2.09 2.95 -0.61; H 1.87 0.89 3.08; H 3.51 1.21 -0.28; H -0.03 3.71 0.32; H 2.87 -1.14 -2.10; Si 2.96 0.31 -2.42; H -2.11 3.00 -1.22"}}, "barrier_to_diffusion_eV": {"r²SCAN+rVV10": 1.96, "rev-vdW-DF2": 1.93, "PBE0-D3(BJ)": 1.85, "r²SCAN": 1.93}, "the_step_across_that_top_in_r²SCAN+rVV10": {"gas's_move_Å": 5.7, "film's_largest_move_Å": 1.5, "smallest_ring_found_that_the_gas_passes_through": "Si₉C₉", "top_above_the_minima_on_its_two_sides,_at_the_relaxations'_settings_eV": [1.89, 0.13]}}, "cell 2": {"search": "The potential tried 71 windows and relaxed 70 hops among 83 sites, in 48,667 force calls. The path repeats after 10.9 Å. DFT was run at 1 of its 11 tops, and at 0 of rival paths.", "highest_top": {"energy_above_the_free_gas_eV": {"r²SCAN+rVV10": 1.81, "rev-vdW-DF2": 1.91, "PBE0-D3(BJ)": 1.63, "r²SCAN": 2.07}, "r²SCAN+rVV10": {"it_is": "a converged saddle", "zero-point_energy_above_the_free_gas's_eV": 0.12, "gas's_wavenumbers_per_cm": [200, 330, 380, 450, 520, 1170, 1620, 1630, 3430, 3550, 3590], "gas's_bonds_Å": [1.014, 1.015, 1.021], "nearest_contacts_Å": "H···H 1.58, H···H 1.76, H···H 1.93, H···H 1.96, H···H 2.11, H···H 2.34", "gas's_Bader_charge": 0.0, "from_its_centre_to_the_untouched_film's_nearest_atom_Å": 1.47, "film's_largest_move_Å": "H 0.82", "film's_strain_energy_eV": 1.08, "film's_bonds_changed": "none", "gas's_atoms_from_its_centre_Å": "N -0.07 0.00 0.02; H 0.34 0.90 -0.26; H 0.53 -0.35 0.76; H 0.09 -0.61 -0.77", "film's_atoms_within_4_Å_of_that_centre": "H 0.63 1.00 1.88; H 2.01 -0.54 -0.83; H -1.62 -0.90 -1.69; H 0.03 -1.07 -2.29; C -2.33 -1.01 -0.87; H -0.21 -1.59 2.29; Si -2.73 0.69 -0.07; Si -0.56 1.81 2.13; Si 2.89 0.37 -0.07; Si -1.78 -2.27 0.41; C -1.72 2.31 0.71; C -1.26 -1.87 2.18; H 1.83 2.28 1.22; H -1.36 2.08 -1.97; H 2.31 0.39 2.21; H 0.25 -3.15 -0.68; H 2.38 -1.28 1.84; C 2.51 2.16 0.37; H 1.71 -0.87 -2.78; C 0.70 -1.07 -3.14; C 2.94 -0.36 1.71; H 2.15 2.77 -0.46; Si -2.35 -0.42 2.70; C -0.78 -3.53 -0.57; Si -1.55 3.17 -0.96; C -3.54 0.23 1.46; C -1.24 0.79 3.60; H 0.67 3.82 -0.37; H 0.12 1.62 -3.61; H 0.11 3.03 2.60"}}, "barrier_to_diffusion_eV": {"r²SCAN+rVV10": 1.85, "rev-vdW-DF2": 1.83, "PBE0-D3(BJ)": 1.66, "r²SCAN": 1.84}, "the_step_across_that_top_in_r²SCAN+rVV10": {"gas's_move_Å": 3.8, "film's_largest_move_Å": 0.6, "smallest_ring_found_that_the_gas_passes_through": "Si₁₂C₁₂", "top_above_the_minima_on_its_two_sides,_at_the_relaxations'_settings_eV": [1.19, 1.28]}}, "cell 3": {"search": "The potential tried 71 windows and relaxed 63 hops among 60 sites, in 34,172 force calls. The path repeats after 11.3 Å. DFT was run at 2 of its 5 tops, and at 6 of rival paths.", "highest_top": {"energy_above_the_free_gas_eV": {"r²SCAN+rVV10": 0.82, "rev-vdW-DF2": 0.96, "PBE0-D3(BJ)": 0.71, "r²SCAN": 1.05}, "r²SCAN+rVV10": {"it_is": "a converged saddle", "zero-point_energy_above_the_free_gas's_eV": 0.09, "gas's_wavenumbers_per_cm": [210, 250, 290, 350, 420, 1020, 1610, 1630, 3450, 3570, 3620], "gas's_bonds_Å": [1.013, 1.015, 1.018], "nearest_contacts_Å": "H···H 1.65, H···H 1.86, N···H 1.90, H···H 1.98, H···H 1.99, H···H 2.24", "gas's_Bader_charge": 0.01, "from_its_centre_to_the_untouched_film's_nearest_atom_Å": 1.63, "film's_largest_move_Å": "H 1.00", "film's_strain_energy_eV": 0.37, "film's_bonds_changed": "none", "gas's_atoms_from_its_centre_Å": "N -0.05 -0.03 -0.02; H 0.40 -0.50 0.76; H 0.66 0.12 -0.73; H -0.39 0.86 0.31", "film's_atoms_within_4_Å_of_that_centre": "H -1.56 -1.17 0.12; H 0.88 -1.89 -0.58; H 0.90 2.14 -0.12; H -1.69 0.65 -1.53; H -1.28 1.51 1.54; H 1.18 1.55 1.75; H 2.32 1.16 -0.53; C 1.86 2.15 -0.61; C -2.03 -2.14 0.32; H -1.56 -2.55 1.23; C -1.77 0.64 -2.62; H 1.69 2.36 -1.67; H -0.63 3.33 -0.66; H -1.02 1.33 -3.03; Si -0.81 2.91 1.79; C 0.98 2.44 2.36; H -0.03 -1.39 -3.30; Si 1.41 -3.25 -0.72; H 3.25 0.41 1.77; H -3.61 0.01 -0.91; H 1.33 -3.05 1.70; H -3.09 -0.29 2.21; Si -1.48 -1.04 -3.41; Si -1.77 -3.32 -1.07; H 0.70 2.01 3.34; H 2.09 -2.15 -2.62"}}, "barrier_to_diffusion_eV": {"r²SCAN+rVV10": 1.19, "rev-vdW-DF2": 1.28, "PBE0-D3(BJ)": 1.06, "r²SCAN": 1.18}, "the_step_across_that_top_in_r²SCAN+rVV10": {"gas's_move_Å": 3.8, "film's_largest_move_Å": 2.2, "smallest_ring_found_that_the_gas_passes_through": "Si₁₃C₁₃", "top_above_the_minima_on_its_two_sides,_at_the_relaxations'_settings_eV": [1.14, 0.27]}}, "cell 4": {"search": "The potential tried 72 windows and relaxed 38 hops among 46 sites, in 33,834 force calls. The path repeats after 11.3 Å. DFT was run at 1 of its 8 tops, and at 3 of rival paths.", "highest_top": {"energy_above_the_free_gas_eV": {"r²SCAN+rVV10": 1.23, "rev-vdW-DF2": 1.32, "PBE0-D3(BJ)": 1.12, "r²SCAN": 1.49}, "r²SCAN+rVV10": {"it_is": "a converged saddle", "zero-point_energy_above_the_free_gas's_eV": 0.15, "gas's_wavenumbers_per_cm": [260, 370, 390, 630, 760, 1290, 1610, 1640, 3400, 3500, 3560], "gas's_bonds_Å": [1.017, 1.018, 1.022], "nearest_contacts_Å": "H···H 1.81, H···H 1.87, H···H 1.90, H···H 1.93, H···H 2.02, N···Si 2.08", "gas's_Bader_charge": -0.01, "from_its_centre_to_the_untouched_film's_nearest_atom_Å": 1.63, "film's_largest_move_Å": "H 2.09", "film's_strain_energy_eV": 1.13, "film's_bonds_changed": "none", "gas's_atoms_from_its_centre_Å": "N 0.00 -0.06 0.03; H -0.16 -0.20 -0.96; H -0.75 0.54 0.37; H 0.85 0.50 0.11", "film's_atoms_within_4_Å_of_that_centre": "H 1.72 -0.57 -1.06; Si 0.16 -1.73 1.27; H 0.05 1.84 -1.31; H 1.64 -1.38 1.14; H 0.68 2.39 0.28; C -1.60 -1.13 1.80; H -1.62 -1.17 -1.79; H -1.45 1.63 1.73; C 0.26 2.70 -0.68; C 1.97 -1.45 -1.64; H -0.34 -0.66 -2.92; C -0.84 -1.53 -2.48; Si 0.47 -2.64 -1.68; C -0.05 -3.21 0.10; Si -1.76 0.51 2.68; H 2.12 1.35 -2.07; H -0.70 3.16 -0.45; H -3.38 -0.03 0.16; H 2.36 0.51 2.51; Si -3.15 -1.34 0.82; C 0.33 -2.37 3.10"}}, "barrier_to_diffusion_eV": {"r²SCAN+rVV10": 1.74, "rev-vdW-DF2": 1.82, "PBE0-D3(BJ)": 1.6, "r²SCAN": 1.76}, "the_step_across_that_top_in_r²SCAN+rVV10": {"gas's_move_Å": 4.0, "film's_largest_move_Å": 1.5, "smallest_ring_found_that_the_gas_passes_through": "Si₉C₉", "top_above_the_minima_on_its_two_sides,_at_the_relaxations'_settings_eV": [1.36, 0.45]}}, "cell 5": {"search": "The potential tried 72 windows and relaxed 63 hops among 56 sites, in 46,735 force calls. The path repeats after 11.1 Å. DFT was run at 2 of its 10 tops, and at 10 of rival paths.", "highest_top": {"energy_above_the_free_gas_eV": {"r²SCAN+rVV10": 0.88, "rev-vdW-DF2": 1.01, "PBE0-D3(BJ)": 0.77, "r²SCAN": 1.13}, "r²SCAN+rVV10": {"it_is": "a converged saddle", "zero-point_energy_above_the_free_gas's_eV": 0.1, "gas's_wavenumbers_per_cm": [220, 240, 320, 360, 470, 1120, 1610, 1640, 3430, 3530, 3600], "gas's_bonds_Å": [1.011, 1.019, 1.022], "nearest_contacts_Å": "H···H 1.69, N···H 1.75, H···H 1.90, H···H 2.13, H···H 2.25, H···H 2.27", "gas's_Bader_charge": 0.0, "from_its_centre_to_the_untouched_film's_nearest_atom_Å": 1.47, "film's_largest_move_Å": "H 1.28", "film's_strain_energy_eV": 0.46, "film's_bonds_changed": "none", "gas's_atoms_from_its_centre_Å": "N -0.06 -0.01 0.04; H -0.18 0.62 -0.75; H 0.71 0.37 0.58; H 0.26 -0.89 -0.37", "film's_atoms_within_4_Å_of_that_centre": "H -1.74 -0.47 -0.07; H 0.48 -1.44 1.69; H 1.32 1.80 1.25; H 2.42 -0.24 -0.80; H 0.40 0.53 -2.56; H -0.89 2.05 1.58; C -2.60 -0.81 -0.64; C 2.60 0.82 -0.99; C 1.00 -0.99 2.54; H -0.35 2.90 0.02; H -1.84 -1.42 2.07; H 1.91 -2.24 -1.10; Si 2.65 1.65 0.62; Si 1.74 1.16 -2.59; Si 0.20 0.55 3.31; C -0.49 2.14 2.59; H -1.60 -0.19 -3.19; Si -2.47 -1.17 -2.50; H 0.79 -1.66 3.38; C 0.04 3.89 -0.21; C -2.48 -2.30 1.95; Si 2.89 -1.03 2.42; H 0.80 -3.85 0.28; H -3.26 1.75 -1.41; Si -3.22 -2.30 0.24"}}, "barrier_to_diffusion_eV": {"r²SCAN+rVV10": 1.29, "rev-vdW-DF2": 1.24, "PBE0-D3(BJ)": 1.21, "r²SCAN": 1.27}, "the_step_across_that_top_in_r²SCAN+rVV10": {"gas's_move_Å": 3.8, "film's_largest_move_Å": 0.4, "smallest_ring_found_that_the_gas_passes_through": "our search found none, but can miss a large one", "top_above_the_minima_on_its_two_sides,_at_the_relaxations'_settings_eV": [0.83, 0.33]}}}, "notes_on_the_results": {"doubts": ["The search in cell 1 stopped at its limit, so a lower path is more likely to have been missed there.", "The search in cell 2 stopped at its limit, so a lower path is more likely to have been missed there.", "The search in cell 3 stopped at its limit, so a lower path is more likely to have been missed there.", "The search in cell 5 stopped at its limit, so a lower path is more likely to have been missed there."]}, "run_times": ["r²SCAN+rVV10 relaxation and vibrations of the free gas, in VASP (4 atoms): 650 s on 16 vCPUs (Intel Xeon).", "single points in r²SCAN+rVV10, then rev-vdW-DF2, then r²SCAN, then PBE0-D3(BJ), in VASP, 16 runs (4 to 148 atoms): 165 to 1,477 s each on 16 vCPUs (AMD EPYC, Intel Xeon).", "r²SCAN+rVV10 relaxation of the film alone, in VASP, 10 runs (144 atoms): 176 to 451 s each on 16 vCPUs (AMD EPYC, Intel Xeon).", "the search for sites and paths with the learned potential PET-MAD-S 1.6, 5 runs (148 atoms): 9,759 to 10,841 s each on 16 vCPUs (AMD EPYC).", "r²SCAN+rVV10 relaxation of the gas at a site, in VASP, 16 runs (148 atoms): 126 to 460 s each on 16 vCPUs (AMD EPYC, Intel Xeon).", "r²SCAN+rVV10 search for the saddle at a top, in VASP, 31 runs (148 atoms): 256 to 2,688 s each on 16 vCPUs (AMD EPYC, Intel Xeon).", "r²SCAN+rVV10 relaxations from both sides of the highest top, in VASP, 5 runs (148 atoms): 1,106 to 1,724 s each on 16 vCPUs (AMD EPYC, Intel Xeon).", "single points in r²SCAN+rVV10, in VASP, 10 runs (144 atoms): 189 to 309 s each on 16 vCPUs (AMD EPYC, Intel Xeon).", "r²SCAN+rVV10 vibrations of the gas in the held film, in VASP, 10 runs (148 atoms): 1,023 to 1,628 s each on 16 vCPUs (AMD EPYC, Intel Xeon)."]}